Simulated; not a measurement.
{"formula": "AgS2O6F2", "space_group": "P2_1/c", "property": "pair of antisites", "of": {"defect": "F and O on each other's sites", "charge": 0}, "method": {"name": "r²SCAN supercell, relaxed in a fixed cell", "program": "dft", "known_error": "It wasn't checked against measurement; in our tests larger cells changed it by up to 0.52 eV, and may change it by more where the two atoms aren't neighbours or leave their sites."}, "notes": ["Two nearby atoms of unlike elements, from among F and O, were exchanged in a ferromagnetic supercell of 88 atoms that repeats every 10.6 Å, and all atoms were relaxed in the fixed cell.", "Only the neutral defect was calculated, though in a crystal with a gap a charged one may cost less.", "An element's sites are numbered in the order in which the structure lists them.", "The remaining notes are on the crystal's structure and ground state.", "r²SCAN can choose the wrong magnetic order, or give one to a crystal that really has none."], "caution": "The crystal's structure or ground state is in some doubt; see the notes after the results.", "values": {"energy_to_exchange_two_nearby_atoms_eV": 0.2}, "structure": {"cell": {"a": 10.24, "b": 7.819, "c": 8.965, "beta": 113.46}, "sites": [["Ag", "2a", 0, 0, 0], ["Ag", "2d", 0.5, 0, 0.5], ["S", "4e", 0.1467, 0.2193, 0.3306], ["S", "4e", 0.344, 0.7344, 0.2034], ["O", "4e", 0.0255, 0.2045, 0.174], ["O", "4e", 0.1465, 0.1186, 0.9108], ["O", "4e", 0.2101, 0.6906, 0.6798], ["O", "4e", 0.282, 0.1744, 0.3311], ["O", "4e", 0.3515, 0.6641, 0.0567], ["O", "4e", 0.4709, 0.6641, 0.7957], ["F", "4e", 0.114, 0.0833, 0.4392], ["F", "4e", 0.3585, 0.5747, 0.3134]], "relaxed_in": "r²SCAN", "starting_structure": "a calculated one from the Materials Project"}, "ground_state": {"method": "r²SCAN", "program": "dft", "energy_above_hull_meV_per_atom": 0, "magnetic_order": "ferromagnetic", "kind_of_order_is_decided_in_this_method": false}, "notes_on_the_results": {"notes": ["The cheapest pair is F1–O4 (2.40 Å), whose exchange takes 0.20 eV.", "The mean distance to the atoms that were nearest to each site goes from 1.57 to 1.42 Å with O on F1's site (1 S) and from 1.43 to 1.59 Å with F on O4's site (1 S).", "The crystal's gap in r²SCAN is 0.66 eV, and the swap leaves no level deep in it, and no free electrons or holes.", "A learned potential (PET-OMat) finds the crystal itself ready to distort, which may be its own error, so DFT started from the undistorted crystal. Other minima weren't looked for, and one may be lower. Also relaxed: F2–O3 (2.38 Å), 0.02 eV higher; F1–O1 (2.38 Å), 0.27 eV higher; F2–O6 (2.38 Å), 0.35 eV higher; F2–O5 (2.38 Å), 0.35 eV higher; F1–O2 (2.38 Å), 0.36 eV higher; F1–O5 (2.95 Å), 1.15 eV higher; F1–O3 (3.66 Å), 1.21 eV higher; F1–O3 (3.58 Å), 1.24 eV higher; F1–O6 (4.01 Å), 1.25 eV higher; F1–O3 (3.53 Å), 1.39 eV higher; F2–O4 (3.25 Å), 1.51 eV higher; F2–O1 (4.26 Å), 1.54 eV higher; and 2 more. The relaxation kept any symmetry that the pair has, which may be all that stops its atoms from going back.", "The remaining notes are on the crystal's structure and ground state.", "The magnetic order is undecided, since the lowest states are too close to rank with confidence.", "Without a U, the gap in r²SCAN of a compound with moments on an open d shell can be several times too narrow."]}, "run_times": {"this_property": ["The learned potential PET-OMat, relaxations of a supercell with an antisite pair (88 atoms, 15 defect positions): 97 s on 16 vCPUs (AMD EPYC).", "r²SCAN relaxation in a fixed cell, 16 runs (88 atoms, 12 k-points, spin-polarised): from 65 s (6 steps) to 9.6 min (8 steps) on 16 vCPUs, summing to 74 min.", "r²SCAN single point, 14 runs (spin-polarised): from 15 s (44 atoms, 24 k-points) to 4.7 min (88 atoms, 36 k-points) on 16 vCPUs, summing to 23 min.", "Together these used 26 vCPU-hours.", "Its runs, timed or not, include those on the perfect crystal."]}}